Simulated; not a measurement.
{"formula": "PbSe", "space_group": "Fm-3m", "property": "refractive index and optical absorption", "method": {"name": "r²SCAN+rVV10 by independent particles, moved to HSE06's gap, without excitons, local fields, phonons or spin–orbit coupling", "program": "dft", "known_error": "In our test on PbTe, whose gap spin–orbit coupling nearly closes, this method falsely made it a solar cell of 28% efficiency."}, "notes": ["If p, d or f levels of Pb form a band edge, spin–orbit coupling mixes them, which can brighten a weak or forbidden transition, though not one that parity forbids.", "The onsets share the error of HSE06's gap. In our tests on 56 compounds of Tl, Pb or Bi, HSE06 without spin–orbit coupling missed the measured gap by 0.5 eV on average, and was usually too wide.", "The remaining notes are on the crystal's structure and ground state.", "Without spin–orbit coupling, the gap in r²SCAN+rVV10 of a compound of Pb, Bi or Po can be far wider than the real one, as it is in PbTe and Bi₂Te₃.", "With spin–orbit coupling a gap in r²SCAN+rVV10 is usually too narrow, so it needn't be nearer the real one than the gap without."], "caution": "Some of these results are doubtful; see the notes after them.", "values": {"refractive_index_at_long_wavelengths": 4.1, "electronic_permittivity": 16.8, "refractive_index_at_589_nm": 5.34, "abbe_number": null, "onset_of_direct_absorption_at_1_per_μm_eV": 0.94, "onset_above_band_gap_eV": 0.22, "onset_of_direct_absorption_at_10_per_μm_eV": 1.77, "direct_absorption_at_589_nm_per_μm": 22, "efficiency_of_an_ideal_solar_cell_0.5_μm_thick_by_direct_absorption_percent": 20.9}, "measured": ["The measured electronic permittivity is 23, from the refractive index (quoted by Egerton, thesis, 1968).", "Measured: electronic permittivity 25.2 (rock-salt).", "Measured: refractive index 4.75 (at 10000 nm, 300 K).", "Measured: refractive index 4.54 (NaCl-type, at 6000 nm)."], "structure": {"cell": {"a": 6.14}, "sites": [["Pb", "4a", 0, 0, 0], ["Se", "4b", 0.5, 0.5, 0.5]], "relaxed_in": "r²SCAN+rVV10", "starting_structure": "a calculated one from the Open Quantum Materials Database"}, "ground_state": {"method": "r²SCAN+rVV10", "program": "dft", "energy_above_hull_meV_per_atom": 0, "magnetic_order": "none"}, "notes_on_the_results": {"notes": ["Spin–orbit coupling takes much of HSE06's gap, so this spectrum, which lacks it, may be far from the real one.", "Every transition is moved up by 0.16 eV, which makes the least direct gap 0.72 eV, as in HSE06. That is also its band gap.", "The transition across r²SCAN+rVV10's least direct gap, at L, is weak: its Kane energy 2|p|²/m is 0.86 eV, as a mean over polarisations. The first transition at that point whose mean Kane energy is 1 eV or more lies 1.36 eV higher.", "Up to 8 eV, the mean ε₂, smoothed by 0.1 eV, has peaks of 44 at 3.0 eV and 3.8 at 7.5 eV.", "Light of 589 nm lies above the direct gap, so the index there is the real part of a complex one, which we haven't tested and which can change fast with the wavelength. The index rises by 0.7019 from 656 to 486 nm, for an Abbe number of 6.2, which doesn't count, since the crystal absorbs at or near those wavelengths.", "Sunlight (AM1.5G) offers 59.5 mA/cm² above the band gap of 0.72 eV, of which a film 500 nm thick on a mirror, with no reflection at its front, absorbs 51.5. With only the radiative loss of a perfect absorber with that gap, a film's efficiency would be 20.9%.", "Spin–orbit coupling, which is left out, narrows the least direct gap by 0.57 eV, and may move the onsets by as much. A solar cell's efficiency could be far from this one.", "Spin–orbit coupling may invert these bands, which would make this spectrum's edge false.", "The remaining notes are on the crystal's structure and ground state.", "The crystal's relaxation moved far from the starting structure.", "The crystal's relaxation began in space group I4/mmm with 6 atoms in the primitive cell, and ended within 0.03 Å of the higher symmetry of space group Fm-3m.", "An estimate puts this formula's other structure higher. It rests on a stored DFT result in the DFT code's r²SCAN+rVV10."]}, "run_times": {"this_property": ["HSE06 single point (2 atoms, 6×6×6 k-mesh): 6 s on 16 vCPUs (AMD EPYC).", "r²SCAN+rVV10 single point with independent-particle optics (2 atoms, 8×8×8 k-mesh, 27 bands, k·p interpolation between the k-points): 9 s on 4 vCPUs (Intel Xeon).", "r²SCAN+rVV10 single point with independent-particle optics (2 atoms, 8×8×8 k-mesh, 1 k-point for the optics, 5 empty bands): 4 s on 4 vCPUs (Intel Xeon).", "Together these used 2.5 vCPU-minutes."]}}